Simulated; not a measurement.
{"title": "SiCl₂ leaving (*Si)₂SiCl₂, on Si(111), with one Cl on each top Si atom (after 1 HCl)", "sort": "desorption of a product", "process": "chemical etching, by neutral molecules or atoms in a vacuum, with no ions, light or solvent", "equation": "(*Si)₂SiCl₂ → the surface without it + SiCl₂(g)", "notation": "A star marks an atom that is bound to the rest of the solid, a dot a dangling bond, and (g) one molecule or atom in the gas.", "surface": "Si(111), with one Cl on each top Si atom. The surface had already been through (*Si)₃SiCl + HCl(g) → (*Si)₂SiCl₂ + *SiH. Each earlier step gave the lowest such product that a search found, whatever its barrier.", "series": [{"series": "A surface atom desorbs with its end groups (the atom's end groups: Cl₂; the atom's bonds to the solid: 2; the earlier steps: 1 × HCl; what leaves with it: Cl₂)", "what_changes": "the surface and its site", "here": "Si(111), with one Cl on each top Si atom; site 1; (*Si)₂SiCl₂"}, {"series": "A surface atom desorbs with its end groups (the surface: Si(111), with one X on each top Si atom; the site: 1; the atom's end groups: X₂; the atom's bonds to the solid: 2; the earlier steps: 1 × HX; what leaves with it: X₂)", "what_changes": "the halogen X", "here": "Cl"}], "method": {"slab": "The slab was cut from the bulk crystal, with 3 bilayers and an H-capped back. The lowest bilayer and its H are held. For this record DFT relaxed all but the 27 held atoms of the slab's 74 (Si₅₄H₁₀Cl₁₀), in a periodic cell of 11.53 by 11.53 Å at 120° (1.15 nm²) that is 25 Å high.", "dft": "Plane-wave PAW DFT, with a cutoff of 510 eV (around which the plane waves fade out), a 2×2 mesh of k-points shifted from Γ by 0.5 and 0.5 of a step, Gaussian smearing of 0.01 eV and a dipole correction. Each gas is one molecule in a box, at the same cutoff. Structures were converged on r²SCAN+rVV10's own forces, to 0.03 eV/Å unless a doubt says otherwise, by our optimiser, in which a learned potential only chooses the next point. Each energy is then a single point with a search for lower electronic states, magnetic ones included. The values in HSE06-D3(BJ), rev-vdW-DF2 and RPBE are such single points on r²SCAN+rVV10's structures, and not those methods' own minima or saddles. RPBE has no dispersion term, so can put a state that dispersion binds, as it does a large adsorbed molecule, far too high.", "search": "Paths were searched with the potential PET-MAD (PET-MAD-S 1.6, learned from r²SCAN without spin), with D3(BJ) added. From 2 choices of reacting atoms it relaxed 95 poses with the bonds half made, tried to climb from 2 of them to saddles, and drove the bonds from 10 other starts, and found 11 paths, repeats included. The choices were of these sorts: directly; with its two neighbours drawn together. 4 of the lowest paths were then tried in DFT. The record gives the lowest, preferring those without side reactions. Each saddle has a negative curvature in DFT, and was followed down on both sides. A lower path, or another reaction altogether, may exist. Beside those counts, a second search from 22 new starts, with another learned potential, offered DFT one further path. The lowest product was also sought by a second search, from new starts.", "zero_point_terms": "They are harmonic, from the vibrations of 12 atoms at and around the reacting bonds, with all the others held."}, "known_errors": ["Against seven measured activation energies of eliminations from silanes, halodisilanes and germanes in the gas, r²SCAN+rVV10 with zero-point terms was off by 0.18 eV on average (8%), and missed our mark on the changes between like reactions (0.28 eV off, or about 100% of their mean size). On those molecules ωB97M-V (7%) and CCSD(T) (5%) met our marks. Taking SiF₂, SiCl₂, GeCl₂ or GeBr₂ out of a whole dimer on a perfect (100) terrace needed about twice the energy that their measured desorption temperatures imply (2.1 eV or 93% more, for an assumed prefactor of 10¹⁴ per second), which missed our mark, so a real face probably loses them by another route.", "In a random 44 steps with a whole barrier, a harder search from another seed moved that by a mean 0.04 eV (3%), and lowered no highest saddle by over 0.05 eV, but in two it found only a barrier 0.3 or 0.5 eV (5 or 48%) higher. Of eight with a partial or stray path, it lowered one by 1.05 eV (75% of those barriers' mean). Of 11 with no barrier, it gave a saddle in one. ", "Energies are electronic ones, extrapolated to no smearing, with no zero-point, thermal or entropy terms and no spin–orbit coupling. They hold for this slab and coverage, and the slab's size wasn't varied for this case.", "A surface that earlier steps prepared may not be in its lowest form. "], "doubts": ["Some of these results are doubtful; see the notes after them."], "reacting_bonds": {"mechanism_searched": "The reacting Si atom and its Cl₂ are drawn away from every atom that holds them.", "site_and_mechanism": "with its two neighbours drawn together", "bonds_to_break": ["Si46–Si43", "Si46–Si45"], "pairs_that_the_search_drew_together": ["Si43–Si45"]}, "outcome": "Two saddles were found on the path. The step's largest rise is from the surface before the step to the products apart.", "values": [{"quantity": "barrier", "definition": "The energy of saddle 1 less that of the surface before the step. It's the path's largest rise from a minimum to a later saddle.", "eV": {"r²SCAN+rVV10": 1.92, "HSE06-D3(BJ)": 1.99, "rev-vdW-DF2": 1.66, "RPBE": 1.36}, "agreement": "The slab's 3 methods with dispersion span 0.33 eV, or 17% of r²SCAN+rVV10's value.", "zero_point_term_to_add_eV": {"r²SCAN+rVV10": -0.07}}, {"quantity": "reverse barrier", "definition": "The energy of saddle 1 less that of intermediate 1. It's the largest such rise on the way back from the path's end. Each method takes its own largest such value, among the sound states that it calculated, so in rev-vdW-DF2 and RPBE it's from the path's end to saddle 1.", "eV": {"r²SCAN+rVV10": 0.25, "HSE06-D3(BJ)": 0.18, "rev-vdW-DF2": 0.36, "RPBE": 0.94}, "agreement": "The slab's 3 methods with dispersion span 0.18 eV, or 72% of r²SCAN+rVV10's value.", "zero_point_term_to_add_eV": {"r²SCAN+rVV10": 0.0}}, {"quantity": "largest rise", "definition": "Each method's own largest rise from one state to a later one, between the reactants and the products, among the states that it calculated. In r²SCAN+rVV10 it's from the surface before the step to the products apart.", "eV": {"r²SCAN+rVV10": 2.18, "HSE06-D3(BJ)": 2.41, "rev-vdW-DF2": 1.68, "RPBE": 1.36}, "agreement": "The slab's 3 methods with dispersion span 0.73 eV, or 33% of r²SCAN+rVV10's value.", "zero_point_term_to_add_eV": {"r²SCAN+rVV10": -0.11}}, {"quantity": "reaction energy", "definition": "The energy of the products apart less that of the surface before the step. It's negative where the step releases energy. The surface after is the lowest of 2 relaxed forms.", "eV": {"r²SCAN+rVV10": 2.18, "HSE06-D3(BJ)": 2.41, "rev-vdW-DF2": 1.68, "RPBE": 0.2}, "agreement": "The slab's 3 methods with dispersion agree on the sign, and span 0.73 eV, or 33% of r²SCAN+rVV10's value. RPBE, without dispersion, has the same sign as r²SCAN+rVV10.", "zero_point_term_to_add_eV": {"r²SCAN+rVV10": -0.11}}, {"quantity": "reaction energy before anything leaves", "definition": "The energy of the path's end less that of the surface before the step.", "eV": {"r²SCAN+rVV10": 1.79, "HSE06-D3(BJ)": 1.87, "rev-vdW-DF2": 1.3, "RPBE": 0.42}, "agreement": "The slab's 3 methods with dispersion agree on the sign, and span 0.57 eV, or 32% of r²SCAN+rVV10's value. RPBE, without dispersion, has the same sign as r²SCAN+rVV10.", "zero_point_term_to_add_eV": {"r²SCAN+rVV10": -0.1}}, {"quantity": "desorption energy of what leaves", "definition": "The energy of the products apart less that of the path's end. It includes the surface's relaxation afterwards, and no barrier to it was searched for.", "eV": {"r²SCAN+rVV10": 0.39, "HSE06-D3(BJ)": 0.54, "rev-vdW-DF2": 0.38, "RPBE": -0.22}, "agreement": "The slab's 3 methods with dispersion agree on the sign, and span 0.16 eV, or 41% of r²SCAN+rVV10's value. RPBE, without dispersion, has the opposite sign to r²SCAN+rVV10.", "zero_point_term_to_add_eV": {"r²SCAN+rVV10": -0.01}}], "rate_constants": {"about": "log₁₀ of rates in s⁻¹ over one saddle at one site, by harmonic transition-state theory. Each takes its method's energies, and r²SCAN+rVV10's quantum vibrations of the atoms that the zero-point terms cover, with those under 50 cm⁻¹ raised to that. The spread is that of the methods with dispersion. It isn't the whole error, since tunnelling, other paths, anharmonic motion and the other atoms' entropy are left out. None is given where a barrier is too low for the theory, or from a molecule that the method binds by under 3kT. They haven't been checked against measurements, and aren't rates of growth or etching.", "tables": [{"of": "From the surface before the step over saddle 1. The products lie above this saddle, so the whole step can be far slower.", "rates": [{"celsius": 25, "log10_per_second": {"r²SCAN+rVV10": -17.7, "HSE06-D3(BJ)": -18.9, "rev-vdW-DF2": -13.1, "RPBE": -8.1}, "spread_in_decades": 5.8}, {"celsius": 250, "log10_per_second": {"r²SCAN+rVV10": -3.8, "HSE06-D3(BJ)": -4.5, "rev-vdW-DF2": -1.3, "RPBE": 1.6}, "spread_in_decades": 3.2}, {"celsius": 600, "log10_per_second": {"r²SCAN+rVV10": 3.5, "HSE06-D3(BJ)": 3.1, "rev-vdW-DF2": 5.1, "RPBE": 6.8}, "spread_in_decades": 2.0}]}, {"of": "Backwards from intermediate 1 over saddle 1.", "rates": [{"celsius": 25, "log10_per_second": {"r²SCAN+rVV10": 8.5, "HSE06-D3(BJ)": 9.6, "rev-vdW-DF2": 6.8, "RPBE": null}, "spread_in_decades": 2.8}, {"celsius": 250, "log10_per_second": {"r²SCAN+rVV10": 10.3, "HSE06-D3(BJ)": 11.0, "rev-vdW-DF2": 9.4, "RPBE": null}, "spread_in_decades": 1.6}, {"celsius": 600, "log10_per_second": {"r²SCAN+rVV10": 11.3, "HSE06-D3(BJ)": 11.7, "rev-vdW-DF2": 10.7, "RPBE": null}, "spread_in_decades": 1.0}]}]}, "notes": ["Where two minima follow each other on the path, the saddle between them wasn't located. They can differ in conformation or in bonding.", "A separate search over sites and conformers found no product of this equation alone that lies more than 0.05 eV below this path's.", "HSE06-D3(BJ)'s values are less sure, since the program warned of saddle 1 and intermediate 1 (dispersion reference change)."], "states": {"about": "All of these are r²SCAN+rVV10's, unless a key names another method. An atom's number is its place in the cell, and a bonded neighbour is any atom within about 1.3 times the sum of the covalent radii, which at a saddle can be a mere contact. Energies count from the surface before the step, with any arriving gas far away. An imaginary wavenumber is from DFT's curvature along a direction that the optimiser's model gave, so its size is a lower limit. Bader's charges are left out where their basins were doubtful, and on a slab with covalent bonds between like atoms, where their signs can mislead. Löwdin's are on another scale, and are too positive by the electrons that their orbitals miss, as their mean shows. Atoms' moments are Hirshfeld's. A slab's gap and edges are those of the whole thin slab at its k-points, surface states and underside included, so they aren't the material's own. Those points omit Γ, so they can overstate even the slab's gap, and serve only to compare states. Where a molecule has no bound empty level, its LUMO is a state of its box. The dipole is the whole cell's, and is positive where its positive end is on top.", "in_order": [{"state": "the surface before the step", "is": "a minimum", "energy_eV": 0.0, "lengths_Å": {"Si46–Si43": 2.37, "Si46–Si45": 2.37, "Si43–Si45": 3.85}, "bonded_neighbours_Å": {"Si43": "Si47 2.34, Si52 2.35, Si46 2.37, Si28 2.40", "Si45": "Si48 2.34, Si54 2.35, Si46 2.37, Si30 2.40", "Si46": "Cl73 2.05, Cl64 2.06, Si45 2.37, Si43 2.37"}, "loewdin_charges_e": {"Si43": -0.05, "Si45": -0.05, "Si46": 0.65, "mean of all atoms": 0.05}, "gap_eV": {"r²SCAN+rVV10": 1.39, "HSE06-D3(BJ)": 1.82}, "band_edges_from_the_vacuum_eV": {"r²SCAN+rVV10": {"highest_filled": -6.05, "lowest_empty": -4.67}, "HSE06-D3(BJ)": {"highest_filled": -6.38, "lowest_empty": -4.56}}, "dipole_e_Å": -0.68}, {"state": "the path's start", "is": "a minimum", "energy_eV": 0.0, "lengths_Å": {"Si46–Si43": 2.37, "Si46–Si45": 2.37, "Si43–Si45": 3.85}}, {"state": "saddle 1", "is": "a saddle", "energy_eV": 1.92, "lengths_Å": {"Si46–Si43": 3.75, "Si46–Si45": 2.86, "Si43–Si45": 3.8}, "imaginary_wavenumber_per_cm": 61, "bonded_neighbours_Å": {"Si43": "Si52 2.33, Si28 2.33, Si47 2.34", "Si45": "Si54 2.34, Si48 2.35, Si30 2.43, Si46 2.86", "Si46": "Cl73 2.06, Cl64 2.07, Si45 2.86"}, "loewdin_charges_e": {"Si43": -0.03, "Si45": -0.04, "Si46": 0.61, "mean of all atoms": 0.05}, "moments_muB": {"cell": 0.0, "Si43": 0.44, "Si45": -0.26, "Si46": -0.2}, "gap_eV": {"r²SCAN+rVV10": 0.58, "HSE06-D3(BJ)": 0.86}, "dipole_e_Å": -0.63}, {"state": "intermediate 1", "is": "a minimum", "energy_eV": 1.68, "lengths_Å": {"Si46–Si43": 4.02, "Si46–Si45": 2.69, "Si43–Si45": 3.06}, "bonded_neighbours_Å": {"Si43": "Si52 2.33, Si28 2.36, Si47 2.44", "Si45": "Si54 2.34, Si48 2.47, Si30 2.48, Si46 2.69", "Si46": "Cl73 2.05, Cl64 2.07, Cl66 2.40, Si45 2.69"}, "loewdin_charges_e": {"Si43": -0.09, "Si45": 0.03, "Si46": 0.7, "mean of all atoms": 0.05}, "gap_eV": {"r²SCAN+rVV10": 0.91, "HSE06-D3(BJ)": 1.28}, "dipole_e_Å": -0.53, "other_bonds_since_the_reactants": "Si46–Cl66 formed"}, {"state": "saddle 2", "is": "a saddle", "energy_eV": 1.8, "lengths_Å": {"Si46–Si43": 4.4, "Si46–Si45": 3.73, "Si43–Si45": 3.12}, "imaginary_wavenumber_per_cm": 25, "bonded_neighbours_Å": {"Si43": "Si52 2.33, Si28 2.35, Si47 2.46", "Si45": "Si54 2.34, Si30 2.38, Si48 2.47", "Si46": "Cl73 2.07, Cl64 2.08"}, "loewdin_charges_e": {"Si43": -0.02, "Si45": 0.01, "Si46": 0.55, "mean of all atoms": 0.05}, "gap_eV": {"r²SCAN+rVV10": 0.75, "HSE06-D3(BJ)": 1.1}, "dipole_e_Å": -0.76}, {"state": "intermediate 2", "is": "a minimum", "energy_eV": 1.78, "lengths_Å": {"Si46–Si43": 4.54, "Si46–Si45": 4.39, "Si43–Si45": 3.1}}, {"state": "the path's end", "is": "a minimum", "energy_eV": 1.79, "lengths_Å": {"Si46–Si43": 4.53, "Si46–Si45": 4.39, "Si43–Si45": 3.07}, "bonded_neighbours_Å": {"Si43": "Si52 2.34, Si28 2.35, Si47 2.47", "Si45": "Si54 2.34, Si30 2.36, Si48 2.47", "Si46": "Cl73 2.08, Cl64 2.08"}, "loewdin_charges_e": {"Si43": 0.0, "Si45": 0.01, "Si46": 0.55, "mean of all atoms": 0.05}, "gap_eV": {"r²SCAN+rVV10": 0.75, "HSE06-D3(BJ)": 1.11}, "dipole_e_Å": -0.8}, {"state": "the surface after the step", "is": "a minimum", "lengths_Å": {"Si43–Si45": 3.14}, "bonded_neighbours_Å": {"Si43": "Si52 2.33, Si28 2.35, Si47 2.46", "Si45": "Si54 2.34, Si30 2.35, Si48 2.46"}, "loewdin_charges_e": {"Si43": -0.01, "Si45": 0.0, "mean of all atoms": 0.05}, "gap_eV": {"r²SCAN+rVV10": 0.76, "HSE06-D3(BJ)": 1.11}, "band_edges_from_the_vacuum_eV": {"r²SCAN+rVV10": {"highest_filled": -6.0, "lowest_empty": -5.24}, "HSE06-D3(BJ)": {"highest_filled": -6.3, "lowest_empty": -5.19}}, "dipole_e_Å": -0.67}, {"state": "the leaving gas", "is": "a molecule of SiCl₂", "bonded_neighbours_Å": {"Si46": "Cl73 2.08, Cl64 2.08"}, "loewdin_charges_e": {"Si46": 0.6, "mean of all atoms": 0.06}, "homo_lumo_gap_eV": {"r²SCAN+rVV10": 3.3, "HSE06-D3(BJ)": 4.12}}]}, "structures": {"about": "Positions in Å of the reacting groups and the atoms that hold them, with the vacuum along +z. The minima and saddles are r²SCAN+rVV10's. The slab is periodic in its plane, so two bonded atoms may be printed a cell apart.", "the path's start": "Si28 1.95 5.52 11.50; Si30 3.83 2.26 11.50; Si43 1.84 5.50 13.89; Si45 3.76 2.17 13.89; Si46 3.28 4.11 15.16; Si47 1.87 7.74 14.58; Si48 5.72 1.08 14.58; Si52 -0.16 4.45 14.55; Si54 1.85 0.96 14.55; Cl64 2.17 3.47 16.78; Cl73 4.74 4.95 16.35", "saddle 1": "Si28 1.93 5.55 11.42; Si30 3.84 2.26 11.55; Si43 1.88 5.53 13.75; Si45 3.77 2.24 13.98; Si46 3.26 3.43 16.53; Si47 1.91 7.73 14.54; Si48 5.73 1.09 14.54; Si52 0.02 4.38 14.53; Si54 1.86 0.99 14.49; Cl64 3.53 2.75 18.47; Cl73 4.05 5.31 16.73", "saddle 2": "Si28 1.93 5.51 11.43; Si30 3.81 2.25 11.47; Si43 2.10 5.23 13.76; Si45 3.65 2.52 13.83; Si46 3.84 3.51 17.42; Si47 2.01 7.57 14.51; Si48 5.66 1.25 14.51; Si52 0.06 4.38 14.51; Si54 1.87 1.16 14.51; Cl64 3.71 2.37 19.15; Cl73 4.03 5.40 18.23", "the path's end": "Si28 1.93 5.50 11.43; Si30 3.81 2.25 11.43; Si43 2.10 5.20 13.76; Si45 3.63 2.54 13.76; Si46 3.84 4.19 17.82; Si47 2.03 7.55 14.52; Si48 5.63 1.30 14.52; Si52 0.06 4.37 14.52; Si54 1.88 1.18 14.50; Cl64 3.22 2.82 19.26; Cl73 4.67 5.64 19.05"}, "notes_on_the_results": {"doubts": ["The layer is crowded, with a Cl of the reacting atom 3.01 Å from another atom's, and the energies include that strain or its relief."]}, "run_times": ["search for the lowest product with the learned potential PET-MAD and D3(BJ), 2 runs (74 atoms): 134 to 158 s each on 16 vCPUs (AMD EPYC).", "r²SCAN+rVV10 relaxation, with the learned potential PET-MAD choosing the steps, 7 runs (71 to 74 atoms): 31 to 172 s each on 16 vCPUs (AMD EPYC, Intel Xeon).", "r²SCAN+rVV10 single point, with a search for lower electronic states, 14 runs (71 to 74 atoms): 51 to 376 s each on 16 vCPUs (AMD EPYC, Intel Xeon).", "r²SCAN+rVV10 relaxation of a molecule in the DFT code, with the learned potential PET-MAD choosing the steps, 2 runs (2 to 3 atoms): 11 to 17 s each on 8 vCPUs (AMD EPYC).", "r²SCAN+rVV10 single point of a molecule in the DFT code, with a search for lower electronic states, 2 runs (2 to 3 atoms): 14 to 44 s each on 8 vCPUs (AMD EPYC, Intel Xeon).", "relaxations with the learned potential PET-MAD and D3(BJ) (74 atoms): 210 s on 8 vCPUs (AMD EPYC).", "search for the step's paths with the learned potential PET-MAD and D3(BJ) (74 atoms): 260 s on 16 vCPUs (AMD EPYC).", "starts for a second search with the learned potential PET-MAD and D3(BJ) (74 atoms): 123 s on 8 vCPUs (AMD EPYC).", "searches for saddles and their ends with a learned potential, and not DFT (74 atoms): 20 s on one shared H100.", "single points on a second search's paths with the learned potential PET-MAD and D3(BJ) (74 atoms): 23 s on 4 vCPUs (AMD EPYC).", "r²SCAN+rVV10 search for saddles and their ends in the DFT code, with the learned potential PET-MAD choosing the steps (74 atoms): 3,272 s on 16 vCPUs (Intel Xeon).", "first guesses at the step's saddles with the learned potential PET-MAD and D3(BJ) (74 atoms): 88 s on 16 vCPUs (Intel Xeon).", "relaxations with a learned potential, and not DFT (71 atoms): 7 s on one shared H100.", "checks of the proposed structures with the learned potential PET-MAD and D3(BJ) (74 atoms): 19 s on 8 vCPUs (AMD EPYC).", "rev-vdW-DF2 single point of a molecule in the DFT code, with a search for lower electronic states (3 atoms): 15 s on 8 vCPUs (AMD EPYC).", "RPBE single point of a molecule in the DFT code, with a search for lower electronic states (3 atoms): 7 s on 8 vCPUs (AMD EPYC).", "HSE06-D3(BJ) single point of a molecule in the DFT code, with a search for lower electronic states (3 atoms): 19 s on 8 vCPUs (Intel Xeon).", "rev-vdW-DF2 single point, with a search for lower electronic states, 2 runs (74 atoms): 33 to 116 s each on 16 vCPUs (AMD EPYC, Intel Xeon).", "RPBE single point, with a search for lower electronic states, 2 runs (74 atoms): 25 to 49 s each on 16 vCPUs (AMD EPYC, Intel Xeon).", "HSE06-D3(BJ) single point, with a search for lower electronic states, 2 runs (74 atoms): 12 to 14 s each on one H200.", "rev-vdW-DF2 single points on 4 structures in the DFT code, with a search for lower electronic states (74 atoms): 234 s on 16 vCPUs (AMD EPYC).", "RPBE single points on 4 structures in the DFT code, with a search for lower electronic states (74 atoms): 379 s on 16 vCPUs (Intel Xeon).", "HSE06-D3(BJ) single points on 4 structures in the DFT code, with a search for lower electronic states (74 atoms): 47 s on one H200.", "r²SCAN+rVV10 force constants by finite differences in the DFT code, 6 runs (71 to 74 atoms): 705 to 3,241 s each on 16 vCPUs (AMD EPYC 9755).", "r²SCAN+rVV10 force constants by finite differences in the DFT code (3 atoms): 39 s on 8 vCPUs (AMD EPYC)."]}